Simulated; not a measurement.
{"step": "SiHCl3* → SiCl3* + H*", "covered_by": "PF3*, 2 in the cell, or 1.8 a nm²", "face": "CoSi₂(111)", "about": "Part of a network of reactions for the thermal atomic layer deposition of CoSi2 on itself. The slab was cut from the crystal at rev-vdW-DF2's lattice (a = 5.349 Å), and is 10.7 Å thick, with its lowest 50% of atoms held and Si outermost. In rev-vdW-DF2 it had the lowest surface energy of 18 endings of 9 low-index faces that aren't polar, each in its smallest cell, at chemical potentials midway between those of the film's equilibria with its two neighbouring solids. In rev-vdW-DF2's tests of this slab with Cl, CO and an adatom, a finer k-mesh than the energies' moved an energy of adsorption by up to 0.02 eV (1.6%), a wider cell (where the site was the same) by 0.01 eV (1.2%), and more held layers by 0.09 eV (7.5%), where the percentages are of those energies' mean size.", "method": "Plane-wave PAW DFT in our DFT code. rev-vdW-DF2 made the structures and vibrations, from starts that learned potentials proposed, and r²SCAN+rVV10, optB88-vdW and RPBE are single points on those structures. optB88-vdW is close kin to rev-vdW-DF2, so their agreement shows little. RPBE has no dispersion, so it binds large fragments too weakly, to the slab and to each other. A star marks what is adsorbed. Energies are electronic, with no zero-point energy unless they say so. PET-MAD ran with D3 dispersion. The slab is Co36Si72, with its lowest 54 atoms held, in a cell of 1.12 nm² by 30 Å, with a dipole correction. Its k-mesh is 2×2 shifted for structures and 3×3 shifted for energies, which are extrapolated from a Gaussian smearing of 0.2 eV. Each energy had a search for lower electronic states. rev-vdW-DF2's also tested for a magnet, and the other methods have spin only where it found one. In a bond or a structure the slab's atoms are marked (s) and the layer's (l), and z is from the slab's highest atom under the layer alone. Atoms count as bonded within 1.22 times the sum of their covalent radii plus 0.1 Å, and hollows of different stacking aren't told apart. Wavenumbers are with the slab held still, so by the reduced mass the stretch of a bond to one of its atoms is too low, by up to about half where that atom is much the lighter. The layer is held still too, so the stretch of a heavy atom's bond to one of its light atoms can be several times too low. The layer's copies are spectators, and whatever the equation names is added to them. Every structure has that same count, which stay whole on the slab but are arranged anew, and its energy is taken against the layer alone, as its own search arranged it, which needn't be the lowest way. What is added can squeeze the spectators into the rest of a small cell, which can cost more than on a wide face at this coverage. Only a metal atom that is added, bare or in a complex, may bond to spectators, and not if one of its ligands is their like. Any other bond to one counts as another species, and so as another step. Whether such a layer would form, or last at a process's temperature, isn't tested here. Each reactant and product is at its lowest found, in a cell of its own with the whole layer. But SiHCl3* was sought by landing the free molecule, so a lower form may lie behind a barrier. A path may pass through such a form, and the values still count from the given one.", "the_layer_alone_in_rev-vdW-DF2": {"copies_by_their_bonds": {"P to 1 Co": 2}}, "search": "The learned potential PET-MAD began 18 scans and 40 guesses with the bonds half made, tried tops in 96 further arrangements of the spectators, and refined the lowest. DFT tried 2 of its lowest paths, and a lower one may exist. Moves between sites, of the spectators too, are taken to be faster than the step.", "known_errors": ["Against 15 barriers of small molecules on Ru, Rh, Ir and NiAl, derived from measurements (three are those of functionals that match molecular beams, one of them RPBE), the mean absolute error was 0.41 eV (46% of the mean size) in rev-vdW-DF2, 0.50 (55%) in r²SCAN+rVV10, 0.35 (39%) in optB88-vdW and 0.16 (18%) in RPBE. On average rev-vdW-DF2 put the 7 from the gas 0.56 eV (77%) too low, the 5 splittings on the surface 0.29 eV (31%) too low and the 3 recombinations 0.28 eV (22%) too high. In rev-vdW-DF2, 29 differences between them of over 0.2 eV (0.87 on average) were 58% off, and 86% had the right sign. So rev-vdW-DF2 missed our pass mark (0.2 eV and 25%, with differences under 50% off and 85% right in sign). RPBE met it. Trends between faces are barely tested. No measured case had a halogen, a precursor or a large ligand, or was on Mo or a silicide.", "That check is of clean faces. Among spectators only two values were checked, water's binding among O on Ru and CO's barrier to burning among O on Rh (with 0.44 of a layer, against the measured 0.5), and the mean absolute error was 0.18 eV (20% of the mean size) in rev-vdW-DF2, 0.33 (37%) in r²SCAN+rVV10, 0.18 (21%) in optB88-vdW and 0.27 (30%) in RPBE. These are too few for a pass.", "A lower arrangement may exist. A fragment that is no step's reactant has seldom had such a start.", "Of 161 random states and tops on covered faces, a search twice as long from another seed found one lower by over 0.1 eV for 29 (18%), by 1.12 eV at most, and only a higher one for 25. It found one for 1 of the 2 that had none.", "In 14 random cases with no spin in the narrower cells, VASP's r²SCAN+rVV10 gave the saddles' heights over their two ends within 0.008 eV of this program's on average (1.0% of their mean size), and 0.04 eV at worst."], "outcome": "The top is a saddle that was converged on DFT's forces, with a negative curvature along its mode. DFT relaxations from its two sides gave the structures before and after it. Those could stop at 0.05 eV/Å, so either may be a shelf and no true minimum. It's the highest point of a path of several stages, not all of which DFT followed. The reactants are still whole on both sides of this saddle, so it only changes how they're bound. ", "top_above_the_reactants_eV": {"covered": {"rev-vdW-DF2": 0.65, "r²SCAN+rVV10": 0.49, "optB88-vdW": 0.76, "RPBE": 0.82, "range": "0.33 eV, 49% of their mean size (0.27 eV without RPBE)"}, "clean": {"rev-vdW-DF2": 0.6, "r²SCAN+rVV10": 0.54, "optB88-vdW": 0.7, "RPBE": 0.72}}, "top_above_the_free_molecule_eV": {"covered": {"rev-vdW-DF2": 0.17, "r²SCAN+rVV10": 0.0, "optB88-vdW": 0.12, "RPBE": 1.05, "range": "1.05 eV, 313% of their mean size (0.17 eV without RPBE)", "signs": "too near zero to tell"}, "clean": {"rev-vdW-DF2": 0.21, "r²SCAN+rVV10": 0.14, "optB88-vdW": 0.2, "RPBE": 0.95}}, "rise_of_the_top_from_the_clean_face_eV": {"rev-vdW-DF2": -0.04, "r²SCAN+rVV10": -0.14, "optB88-vdW": -0.08, "RPBE": 0.11, "range": "0.25 eV, of values near zero (0.10 eV without RPBE)", "signs": "differ, but only by RPBE's"}, "rates": {"about": "By transition-state theory, at kT/h over the highest in free energy of the top and the two sides, with no tunnelling, diffusion or count of equivalent paths. Where two fragments meet, a constant is per site, and is to be multiplied by both coverages. The adsorbate's atoms vibrate harmonically on a rigid slab, with imaginary modes and those under 50 cm⁻¹ raised to that, which understates the entropy of what is loosely bound. They leave out the layer's own vibrations and the entropy of its arrangements. The products apart have no energy here, so no rise to them is counted.", "°C": [200, 300, 400], "forward": {"rev-vdW-DF2_zero_point_change_to_the_top_eV": -0.06, "rev-vdW-DF2_prefactor_over_the_top_at_300_°C_per_s": "1.3e+12", "log10_rate_constant_per_s": {"rev-vdW-DF2": [5.8, 6.9, 7.7], "r²SCAN+rVV10": [7.5, 8.3, 8.9], "optB88-vdW": [4.6, 6.0, 6.9], "RPBE": [4.0, 5.4, 6.4], "range": [3.5, 2.9, 2.5], "range_without_RPBE": [2.9, 2.3, 2.0]}}, "from_the_gas": {"about": "Of an ideal gas that is trapped at every collision, and then either leaves or takes this step, on 15 sites a nm². It assumes a free way to where the path begins, which may be a ready hole in the layer, so the real chance may be orders of magnitude lower.", "collisions_per_site_and_s_at_10_Pa": [6900.0, 6300.0, 5800.0], "log10_chance_per_collision_if_the_way_in_is_free": {"rev-vdW-DF2": [-5.6, -5.2, -4.8], "r²SCAN+rVV10": [-3.8, -3.7, -3.5], "optB88-vdW": [-5.1, -4.8, -4.5], "RPBE": [-15.0, -12.9, -11.4], "range": [11.2, 9.2, 7.9], "range_without_RPBE": [1.8, 1.5, 1.3]}}}, "in_rev-vdW-DF2": {"apart": {"SiHCl3*": "it lies clear of the slab", "H*": "H to 1 Co and 1 Si"}, "along_the_path": {"before": {"eV_against_the_top_on_the_structures_mesh": -0.61, "parting_Si2–H3_Å": 1.48, "bonded": "it lies clear of the slab"}, "top": {"eV_against_the_top_on_the_structures_mesh": 0.0, "parting_Si2–H3_Å": 1.57, "bonded": "H to 1 Co"}, "after": {"eV_against_the_top_on_the_structures_mesh": -0.79, "parting_Si2–H3_Å": 2.04, "bonded": "Si to 1 Co and 2 Si; H to 1 Co and 1 Si"}}, "at_the_top": {"bonds_to_the_slab_Å": {"H3–Co(s)": [1.67]}, "own_bonds_Å": {"Cl1–Si2": 2.04, "Si2–H3": 1.57, "Si2–Cl4": 2.04, "Si2–Cl5": 2.04}, "bader_charge_e": -0.03, "bader_charges_e": {"Cl1": -0.72, "Si2": 2.69, "H3": -0.57, "Cl4": -0.71, "Cl5": -0.71}, "work_function_eV": {"the_layer_alone": 5.28, "with_it": 5.0}, "wavenumbers_cm-1": "97i 12 20 33 51 92 164 167 183 406 455 576 577 726 1686", "to_the_nearest_spectators_Å": ["Cl1–F(l) 4.02", "Cl4–F(l) 4.48"], "structure_Å": "Cl1 0.00 0.00 3.03; Si2 -1.74 -0.97 2.63; H3 -2.20 -1.21 1.15; Cl4 -3.32 0.07 3.41; Cl5 -1.67 -2.87 3.38; Co(s) -1.76 -0.99 -0.45; F(l) 3.89 0.92 2.59; F(l) -1.77 4.20 2.60"}}, "notes": ["In RPBE the reactant lies above the free molecule at this structure, so barriers and rates from that state mean little there."], "run_times": ["a search for a fragment's layers with the learned potential PET-MAD (144 atoms): 6,274 s on 16 vCPUs (AMD EPYC).", "anneals by molecular dynamics, and relaxations with a learned potential, and not DFT (116 atoms): 152 s on one shared H100.", "relaxations with a learned potential, and not DFT (116 atoms): 1 s on one shared H100.", "rev-vdW-DF2 relaxation of a slab in our DFT code, 3 runs (116 atoms): 50 to 106 s each on 16 vCPUs (AMD EPYC, Intel Xeon).", "rev-vdW-DF2 single point on a slab in our DFT code, with a search for lower electronic states, 4 runs (116 to 121 atoms): 32 to 873 s each on 16 vCPUs (AMD EPYC).", "a search for a fragment's poses with the learned potential PET-MAD (113 atoms): 475 s on 16 vCPUs (AMD EPYC).", "a search for a step's saddles with the learned potential PET-MAD, 2 runs (113 to 121 atoms): 3,967 to 4,122 s each on 16 vCPUs (AMD EPYC, Intel Xeon).", "a search for a fragment's poses among spectators with the learned potential PET-MAD (121 atoms): 347 s on 16 vCPUs (Intel Xeon).", "rev-vdW-DF2 search for a saddle and its ends in our DFT code, with the learned potential PET-MAD choosing the steps (121 atoms): 1,699 s on 16 vCPUs (AMD EPYC).", "r²SCAN+rVV10 single point on a slab in our DFT code, with a search for lower electronic states, 2 runs (116 to 121 atoms): 174 to 388 s each on 16 vCPUs (AMD EPYC).", "optB88-vdW single point on a slab in our DFT code, with a search for lower electronic states, 2 runs (116 to 121 atoms): 61 to 82 s each on 16 vCPUs (AMD EPYC, Intel Xeon).", "RPBE single point on a slab in our DFT code, with a search for lower electronic states, 2 runs (116 to 121 atoms): 74 to 91 s each on 16 vCPUs (AMD EPYC, Intel Xeon).", "rev-vdW-DF2 force constants of an adsorbate by finite differences in our DFT code (121 atoms): 1,174 s on 16 vCPUs (Intel Xeon)."]}